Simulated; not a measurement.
{"formula": "In2SnSb3", "space_group": "Cc", "property": "plasma frequency and Fermi velocity", "method": {"name": "r²SCAN+rVV10", "program": "The DFT code and BoltzTraP2 26.3.1", "known_error": "In our tests on 28 metals, its plasma frequencies missed the measured ones by 13% in the median and were mostly too high, most of all in the magnets Fe and FeSn, at 1.7 and 2.6 times the measured."}, "notes": ["BoltzTraP2 interpolated the bands from 398 irreducible k-points. The sums over the Fermi surface are at 300 K, without spin–orbit coupling. The plasma frequency is Drude's, unscreened. All electrons are taken to have one mean free path λ, which isn't calculated. Correlations that make electrons heavier are left out."], "structure": {"cell": {"a": 7.862, "b": 13.83, "c": 8.484, "beta": 111.82}, "sites": [["In", "4a", 0, 0.0761, 0], ["In", "4a", 0.0091, 0.2526, 0.5049], ["Sn", "4a", -0.0073, 0.4052, 0.9844], ["Sb", "4a", 0.3892, 0.0759, 0.1161], ["Sb", "4a", 0.3956, 0.2597, 0.6456], ["Sb", "4a", 0.3841, 0.4114, 0.1364]], "relaxed_in": "r²SCAN+rVV10", "starting_structure": "a calculated one from the Alexandria database"}, "values": {"plasma_frequency_eV": 1.83, "rms_fermi_velocity_1e5_m_per_s": 3.65, "resistivity_times_mean_free_path_1e-16_ohm_m2": 57.1, "lowest_plasma_frequency_eV": 1.38, "highest_plasma_frequency_eV": 2.18, "resistivity_times_mean_free_path_along_best_axis_1e-16_ohm_m2": 42.4, "resistivity_times_mean_free_path_along_worst_axis_1e-16_ohm_m2": 90.2}, "ground_state": {"method": "r²SCAN+rVV10", "program": "dft", "energy_above_hull_meV_per_atom": 107, "magnetic_order": "none"}, "notes_on_the_results": {"notes": ["The plasma frequency is 2.18 eV at 11° from the normal to the ab plane, 1.83 at 11° from a and 1.38 along b, with a root mean square of 1.83. On their own k-mesh, these sums have 0.34 states per eV and atom at the Fermi level.", "The resistivity times λ is 42.4 × 10⁻¹⁶ Ω m² at 13° from the normal to the ab plane, 55.9 at 13° from a and 90.2 along b, with a harmonic mean of 57.1."]}, "run_times": {"this_property": ["r²SCAN+rVV10 single point with band energies, 5 runs (12 atoms, 108 k-points): from 31 s (bands at 55 k-points) to 93 s (bands at 320 k-points) on 16 vCPUs (Intel Xeon), summing to 4.7 min.", "BoltzTraP2, band interpolation and Boltzmann transport, 3 runs (12 atoms, 4 bands): from 2 s (55 irreducible k-points) to 2 s (398 irreducible k-points) on 4 vCPUs (AMD EPYC), summing to 6 s.", "Together these used 75 vCPU-minutes."]}}